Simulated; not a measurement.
{"formula": "Ca3Ni6Zn2", "space_group": "Im-3m", "property": "Bader charges", "method": {"name": "r²SCAN, with Bader's analysis of the density", "program": "our DFT code", "known_error": "In our tests on over 100 crystals, our DFT code's and VASP's mean charges of an element differed by 0.01 e in the median, and by about 0.3 e at most, in perchlorates, where our DFT code's match a calculation with all the electrons."}, "notes": ["A Bader charge is not an oxidation state: in a salt it's usually smaller, and in an alloy it also counts how the atoms share the space.", "Our own script averages the atoms' charges, and gives any maximum of the density on a bond between two like atoms of a non-metal or metalloid to those atoms.", "Electrons between the atoms, as in an electride, count as an atom's unless the density has a maximum there."], "values": {"mean_charges_e": {"Ca": 1.24, "Ni": -0.5, "Zn": -0.22}, "mean_basin_volumes_Å3": {"Ca": 13.9, "Ni": 15.4, "Zn": 17.2}, "electrons_outside_the_atoms_per_formula_unit": 0.28}, "structure": {"cell": {"a": 8.847}, "sites": [["Ca", "12e", 0.2914, 0, 0], ["Ni", "24h", 0, 0.3359, 0.3359], ["Zn", "8c", 0.25, 0.25, 0.25]], "relaxed_in": "r²SCAN", "starting_structure": "a calculated one from the Alexandria database"}, "ground_state": {"method": "r²SCAN", "program": "our DFT code", "energy_above_hull_meV_per_atom": 30, "magnetic_order": "none"}, "notes_on_the_results": {"notes": ["The density has maxima away from the nuclei, whose 0.28 electrons per formula unit belong to no atom.", "The basins leave out 3% of the cell, where the density is under 0.001 electrons per bohr³ or belongs to no atom."]}, "run_times": {"this_property": ["Our DFT code, r²SCAN single point with Bader charges (22 atoms, 7×7×7 k-mesh): 59 s on 4 vCPUs (Intel Xeon)."]}}